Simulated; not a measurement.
{"formula": "Pd6Ag5As", "space_group": "Immm", "property": "electric field gradients and quadrupole couplings", "method": {"name": "r²SCAN", "program": "dft", "known_error": "In our tests on 74 crystals, 83 quadrupole couplings of various elements lay typically 10% from the measured ones, and within 25% four times in five, though small ones can be far off."}, "notes": ["The gradients are for atoms at rest. Vzz is the tensor's principal value of largest size. A coupling is the size of eQVzz/h, for the isotope's tabulated quadrupole moment Q (Stone, IAEA, INDC(NDS)-0833, 2021). A site's number counts its element's sites in the structure's order."], "caution": "Some of these results are doubtful; see the notes after them.", "values": {"sites": {"Pd1": {"Vzz_1e21_V_per_m2": null}, "Pd2": {"Vzz_1e21_V_per_m2": null}, "Ag1": {"Vzz_1e21_V_per_m2": -1.52, "asymmetry": 0.63}, "Ag2": {"Vzz_1e21_V_per_m2": null}, "Ag3": {"Vzz_1e21_V_per_m2": -2.61, "asymmetry": 0.91}, "As": {"Vzz_1e21_V_per_m2": 5.96, "asymmetry": 0.18, "Vzz_axis": "along a", "isotope": "75As", "quadrupole_coupling_size_MHz": 44.8, "highest_NQR_line_MHz": 22.5}}}, "structure": {"cell": {"a": 4.336, "b": 7.01, "c": 12.606}, "sites": [["Pd", "4g", 0, 0.2933, 0], ["Pd", "8l", 0, 0.2219, 0.3462], ["Ag", "2b", 0, 0.5, 0.5], ["Ag", "4i", 0, 0, 0.1542], ["Ag", "4j", 0.5, 0, 0.3038], ["As", "2c", 0.5, 0.5, 0]], "relaxed_in": "r²SCAN", "starting_structure": "a guess, made by putting other elements into a known structure and scaling its cell"}, "ground_state": {"method": "r²SCAN", "program": "dft", "energy_above_hull_meV_per_atom": 1, "magnetic_order": "none"}, "notes_on_the_results": {"notes": ["In 10²¹ V/m², Vzz comes out as −3.2 (asymmetry 0.53) at Pd1 and +4.52 (asymmetry 0.10) at Pd2. That isn't given as a value, since it's what is left of large parts that cancel, on which our codes have disagreed.", "In 10²¹ V/m², Vzz comes out as −0.16 (asymmetry 0.64) at Ag2. That isn't given as a value, since it changes much with the k-points.", "By Löwdin's projections, As's p orbital along the axis of Vzz holds 1.11 electrons, and the two across it 1.16 each on average. These counts move charge from anions to cations, so they compare only between sites with like neighbours, and to about 0.03 electron. In our tests an imbalance of under 0.2 electron followed the gradient poorly.", "At Ag1 and Ag3, a coarser mesh of k-points may change the gradient by up to a quarter, or by 0.04 × 10²¹ V/m² where it is small.", "Where the asymmetry is near 1, Vzz's sign and axis say little."]}, "run_times": {"this_property": ["r²SCAN single point with electric field gradients, 2 runs (12 atoms): 19 s (480 k-points) and 28 s (1,080 k-points) on 16 vCPUs (Intel Xeon).", "r²SCAN single point (12 atoms, 480 k-points): 18 s on 16 vCPUs (Intel Xeon).", "Together these used 17 vCPU-minutes."]}}